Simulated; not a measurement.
{"formula": "C2H7GdO8S", "space_group": "P-1", "property": "lattice thermal conductivity", "of": {"temperature_K": 300}, "method": {"name": "the phonons' Boltzmann equation with three-phonon, four-phonon and isotope scattering but none by spins, and wave-like tunnelling between branches, on forces from r²SCAN+rVV10", "program": "The DFT code, phono3py 4.13 and FourPhonon 1.3, with our own scripts for the force constants", "known_error": "In our tests near 300 K, some in PBEsol, crystals that were too anharmonic for this method or had imaginary modes came out at 0.3 to 4 times the measured value."}, "notes": ["The forces are those of the ferromagnetic state that was calculated, at 0 K. Heat that the spins carry is left out, and so is their scattering of phonons. That scattering would lower the lattice's part, above all where the spins are disordered. In our test at 300 K, MnF₂, MnO and MnTe, and NiO and Fe₂O₃ with a U, came out at 0.7 to 1.4 times their measured conductivities, but Cr₂O₃ at 3.4 times.", "An element's sites are numbered in the order in which the structure lists them.", "Wavevectors q are in the reciprocal axes of the conventional cell.", "The remaining notes are on the crystal's structure and ground state.", "The gap in r²SCAN+rVV10 is typically 20 to 30% too narrow, by our tests.", "r²SCAN+rVV10 can choose the wrong magnetic order, or give one to a crystal that really has none."], "caution": "Some of these results are doubtful; see the notes after them.", "values": {"conductivity_W_per_m_K": null}, "structure": {"cell": {"a": 6.693, "b": 6.812, "c": 8.557, "alpha": 111.68, "beta": 89.84, "gamma": 107.18}, "sites": [["Gd", "2i", 0.1185, 0.3524, 0.1323], ["H", "2i", 0.0724, 0.9794, 0.7109], ["H", "2i", 0.1155, 0.2038, 0.4268], ["H", "2i", 0.1759, 0.6812, 0.5069], ["H", "2i", 0.4036, 0.6842, 0.4486], ["H", "2i", 0.485, 0.1864, 0.2804], ["H", "2i", 0.4139, 1.0285, 0.8381], ["H", "2i", 0.4531, 0.9486, 0.3354], ["C", "2i", 0.2614, 0.8852, 0.1147], ["C", "2i", 0.4574, 0.0085, 0.2336], ["O", "2i", 0.0032, 0.1811, 0.3411], ["O", "2i", 0.1624, 0.5278, 0.7368], ["O", "2i", 0.1722, 0.6804, 0.0809], ["O", "2i", 0.1811, 0.9801, 0.0401], ["O", "2i", 0.21, 0.2594, 0.8457], ["O", "2i", 0.2524, 0.6254, 0.4119], ["O", "2i", 0.3166, 0.2498, 0.5743], ["O", "2i", 0.4885, 0.4487, 0.1681], ["S", "2i", 0.3005, 0.3986, 0.7473]], "relaxed_in": "r²SCAN+rVV10", "starting_structure": "a measured one from the Crystallography Open Database"}, "ground_state": {"method": "r²SCAN+rVV10", "program": "dft", "energy_above_hull_meV_per_atom": 31, "magnetic_order": "ferromagnetic", "kind_of_order_is_decided_in_this_method": false}, "notes_on_the_results": {"notes": ["The conductivity isn't settled, since the calculation gives its phonons a mean width of 74.5% of their frequencies, counting none as over 100%, which is too wide for the method, whose limit is 8%. That width may be the method's error, since the crystal has stiff bonds, with phonons up to 3593 cm⁻¹, and where such bonds swing, as in a molecular ion, this method can overstate four-phonon scattering. Without four-phonon scattering, whose calculated rates are unsure once they are so high, the mean width would be 4.7%. The fitted force constants give no imaginary phonon.", "Much of the heat would pass by tunnelling between modes, which this method overestimates in a crystal of weakly bound layers, chains or molecules. The solution itself came to 1.59 W/(m K), as a mean over directions. That and the figures below may be far off, and count as no values. In our tests, crystals that were too anharmonic mostly came out at 0.4 to 0.9 times their measured conductivities, but CuI at 4 times. The force constants were fitted to the forces in 142 randomly displaced supercells, with Born charges found by perturbation theory with PBEsol, on the crystal as relaxed in that.", "By direction, the solution came to 1.57 W/(m K) along a, 1.71 along b and 1.55 along c, and its principal values are 1.31, 1.62 and 1.85. The lowest lies 37° from the normal to b and c. The lowest isn't settled, since much of it is tunnelling between modes, which this method overestimates across weakly bound layers or chains.", "The heat capacity is 2.31 MJ/(m³ K). In displacements as large as classical thermal motion's, the cubic forces are 15% of the harmonic ones. The strongest bonds set that figure, which says little of a loosely held atom. Over all the modes, most of which carry little heat, the phonons' widths are on average 74.5% of their frequencies, and would be 4.7% without four-phonon scattering. Four-phonon collisions make 79% of the scattering of those that carry the heat.", "Half of the heat is carried by phonons below 44 cm⁻¹, and nine tenths below 1074, in a spectrum that reaches 3593 and whose widest gap runs from 1633 to 3059. Half is carried by free paths of over 0.92 nm, in modes that hold 0.21% of the heat capacity. Half is carried by phonons that are faster than 2.8 km/s, and half by those that live longer than 0.46 ps. These medians follow whichever modes still carry the heat, so more scattering can raise them.", "By frequency, in steps of 200 cm⁻¹ from zero, the shares of the heat are 81, 5, 2, 2, 0 and 10%. By branch, counted from the lowest at each wavevector, the first 6 carry 11, 49, 19, 0, 0 and 1%, and the other 108 together 20%.", "These are the 8 modes with the largest shares of the heat on this mesh of 125 wavevectors, each with its number of equivalent wavevectors, its frequency, speed and lifetime, and their joint share: branch 2 at q = (0, 0, 1/5), ×2, 24 cm⁻¹, 2.8 km/s, 4.3 ps, 29.1%; branch 3 at q = (1/5, 0, 0), ×2, 57 cm⁻¹, 4.7 km/s, 0.50 ps, 12.2%; branch 2 at q = (1/5, 0, −1/5), ×2, 33 cm⁻¹, 2.6 km/s, 0.34 ps, 2.2%; branch 2 at q = (0, 1/5, −2/5), ×2, 47 cm⁻¹, 2.9 km/s, 0.33 ps, 2.2%; branch 2 at q = (0, 1/5, 1/5), ×2, 44 cm⁻¹, 2.4 km/s, 0.46 ps, 2.0%; branch 1 at q = (1/5, 0, −1/5), ×2, 31 cm⁻¹, 3.3 km/s, 0.19 ps, 2.0%; branch 1 at q = (1/5, 0, 0), ×2, 29 cm⁻¹, 2.7 km/s, 0.24 ps, 1.9%; branch 3 at q = (0, 1/5, 0), ×2, 56 cm⁻¹, 4.5 km/s, 0.09 ps, 1.9%. The modes nearest Γ also stand for the longer waves that the mesh misses, so their shares, and those of the lowest frequencies, depend on the mesh. The four-phonon rates are sampled at random, so the lifetime and share of a mode that is scattered mostly that way can be far off.", "It would be 54% higher without four-phonon scattering, the same with one isotope of each element, and the same by relaxation times. Tunnelling between modes gives 98% of it, or 1.6 W/(m K), which is left out of the shares of the heat above. In grains of 100 nm, whose walls scatter every phonon, it is 1.59 W/(m K), or 100% as much. That includes 1.6 W/(m K) of tunnelling, which was calculated again with the walls' scattering added to the modes' widths. Of the heat in those grains, tunnelling aside, half is carried below 47 cm⁻¹ and nine tenths below 1091, and the lowest three branches carry 78%. Tunnelling isn't calculated again for the mean values without four-phonon scattering and with one isotope of each element, but is held at 1.6 W/(m K).", "By the fitted force constants, the lowest optical mode at Γ is 83 cm⁻¹, with 44% of its kinetic energy on O (11% on O7 and 11% on O6) and 39% on Gd; and the lowest mode of the waves that double the cell, at q = (0, 0, 1/2), is 29 cm⁻¹, moving the atoms mostly along b, with 48% of its kinetic energy on Gd and 32% on O. Under 40 cm⁻¹ the fit can be off by tens of cm⁻¹, and can hide a weak instability. A mode can be low because its atoms are heavy, so these shares needn't show which atom is held most loosely.", "At 300 K its phonons are strongly damped. Heat then also shifts their frequencies, which is left out, and can change the value by a third or more. The widths and the four-phonon share may be too high, and the conductivity too low, since the crystal has stiff bonds, with phonons up to 3593 cm⁻¹, and where such bonds swing, as in a molecular ion, this method can overstate four-phonon scattering. Hydrogen's zero-point motion is large, and its effect on the force constants is left out. In our test, r²SCAN gave LiH 1.5 times its measured conductivity, and NaH 3 times a pressed pellet's.", "A separate calculation of its harmonic spectrum, by frozen waves, found no imaginary mode at its own wavevectors.", "The remaining notes are on the crystal's structure and ground state.", "The magnetic order is undecided, since the lowest states are too close to rank with confidence."]}, "run_times": {"this_property": ["Drawing of randomly displaced supercells: 13 s on 4 vCPUs (AMD EPYC).", "r²SCAN+rVV10 single point, 146 runs (spin-polarised): from 11 s (114 atoms, 4 k-points) to 62 s (190 atoms, 6 k-points) on 16 vCPUs (AMD EPYC), summing to 77 min.", "PBEsol single point (38 atoms, 36 k-points, spin-polarised): 10 s on 16 vCPUs (AMD EPYC).", "PBEsol relaxation, 2 runs (38 atoms, spin-polarised): 29 s (36 k-points, 12 steps) and 31 s (120 k-points, 2 steps) on 16 vCPUs (AMD EPYC).", "PBEsol single point with band energies, 2 runs (38 atoms, 120 k-points, spin-polarised): 43 s (bands at 148 k-points) and 44 s (bands at 74 k-points) on 16 vCPUs (AMD EPYC).", "PBEsol DFPT permittivity and Born charges with their ground state (38 atoms, 36 k-points, further k-points of its own for the field's response, spin-polarised): 66 s on 16 vCPUs (AMD EPYC).", "phono3py and FourPhonon, phonon Boltzmann transport with three-phonon scattering and randomly sampled four-phonon processes, after a fit of force constants to given forces (38 atoms, 125 three-phonon q-points): 46 min on 32 vCPUs (AMD EPYC).", "Together these used 46 vCPU-hours."]}}